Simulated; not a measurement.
{"formula": "CSO3ClF3", "space_group": "P2_1/c", "property": "spin–orbit splittings at the band edges", "method": {"name": "r²SCAN with spin–orbit coupling", "program": "dft", "known_error": "In our tests on 11 semiconductors with no atom heavier than tellurium, r²SCAN's split-off energies were typically 5% under the measured ones (in Carrier and Wei, arXiv:cond-mat/0403409), while its gaps are usually too narrow, and its spin splittings have had only one test against measurement (Sakano et al., arXiv:1205.3005)."}, "notes": ["The bands, and so the gap, were made self-consistent with spin–orbit coupling, with no atom moved.", "The crystal has an inversion, which with time reversal keeps every level twofold, so no band's spins are split.", "Coordinates of k are in the reciprocal axes of the conventional cell.", "The remaining notes are on the crystal's structure and ground state.", "In a crystal of molecules, the gap in r²SCAN+rVV10 was typically 35 to 45% narrower than by G₀W₀ in our tests."], "values": {"r²SCAN_gap_without_the_coupling_eV": 5.37, "r²SCAN_gap_with_the_coupling_eV": 5.37, "valence_top_at": "near k = (0.08, 0, −0.08)", "conduction_bottom_at": "near k = (0.42, 0, −0.44)", "valence_spin_splitting_meV": 0, "valence_spin_splitting_coefficient_α_eV_Å": 0, "conduction_spin_splitting_meV": 0, "conduction_spin_splitting_coefficient_α_eV_Å": 0}, "structure": {"cell": {"a": 4.982, "b": 22.094, "c": 5.096, "beta": 111.99}, "sites": [["C", "4e", 0.2125, 0.068, 0.3238], ["S", "4e", 0.0204, 0.1613, 0.5206], ["Cl", "4e", 0.387, 0.1889, 0.8249], ["O", "4e", 0.1125, 0.6169, 0.8667], ["O", "4e", 0.1284, 0.713, 0.1285], ["O", "4e", 0.1457, 0.1298, 0.3035], ["F", "4e", 0.0269, 0.5351, 0.269], ["F", "4e", 0.3611, 0.0591, 0.1607], ["F", "4e", 0.3697, 0.052, 0.5875]], "relaxed_in": "r²SCAN+rVV10", "starting_structure": "a calculated one from the Materials Project"}, "ground_state": {"method": "r²SCAN+rVV10", "program": "dft", "energy_above_hull_meV_per_atom": 69, "magnetic_order": "none"}, "notes_on_the_results": {"notes": ["Without the coupling, neither edge is a threefold level that lies clear of the other bands, so no split-off energy is given."]}, "run_times": {"this_property": ["r²SCAN single point (36 atoms, 20 k-points): 26 s on 4 vCPUs (Intel Xeon).", "r²SCAN single point (36 atoms, 80 k-points): 19 s on 16 vCPUs (Intel Xeon).", "r²SCAN single point with band energies, 3 runs (36 atoms, 20 k-points): from 14 s (bands at 19 k-points) to 36 s (bands at 74 k-points) on 16 vCPUs (Intel Xeon), summing to 66 s.", "r²SCAN+SOC single point with band energies (36 atoms, 20 k-points, with a search for the band edges over many further k-points): 80 s on 16 vCPUs (Intel Xeon).", "Together these used 46 vCPU-minutes."]}}